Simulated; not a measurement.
{"formula": "C10H12N2O7", "space_group": "P1", "property": "refractive index and optical absorption", "method": {"name": "r²SCAN+rVV10 by independent particles, moved to HSE06's gap, without excitons, local fields, phonons or spin–orbit coupling", "program": "dft", "known_error": "In our tests on three crystals of molecules or rare-gas atoms the refractive index was 6 to 9% too high, partly because their relaxed cells are denser than the measured ones."}, "notes": ["Local fields, which are strong in a molecule or a molecular ion, would lower the index most along its bonds, and can halve the birefringence, though they hardly changed a carbonate's.", "The onsets rest on HSE06's gap, which is too narrow in such crystals, and leave out excitons, which lower a real edge and so take back much of that error, or reverse it. In our two tests, that gap lay 0.3 and 0.4 eV above the measured edge of absorption.", "Coordinates of k are in the reciprocal axes of the conventional cell.", "The remaining notes are on the crystal's structure and ground state.", "In a crystal of molecules, the gap in r²SCAN+rVV10 was typically 35 to 45% narrower than by G₀W₀ in our tests."], "structure": {"cell": {"a": 4.44, "b": 6.395, "c": 9.657, "alpha": 81.49, "beta": 90.2, "gamma": 86.96}, "sites": [["C", "1a", 0, 0, 0], ["C", "1a", 0.0081, 0.4248, 0.5234], ["C", "1a", 0.1478, 0.5768, 0.6099], ["C", "1a", 0.228, 0.8751, 0.9285], ["C", "1a", 0.4471, 0.9083, 0.2923], ["C", "1a", 0.6059, 0.2365, 0.1368], ["C", "1a", 0.6359, 0.0189, 0.1795], ["C", "1a", 0.7736, 0.3232, 0.023], ["C", "1a", 0.84, 0.8982, 0.111], ["C", "1a", 0.9214, 0.7533, 0.637], ["H", "1a", 0.1299, 0.3478, 0.7941], ["H", "1a", 0.1359, 0.9647, 0.425], ["H", "1a", 0.1882, 0.3176, 0.4936], ["H", "1a", 0.3275, 0.5515, 0.8138], ["H", "1a", 0.3331, 0.647, 0.5491], ["H", "1a", 0.4704, 0.3754, 0.7163], ["H", "1a", 0.4531, 0.3373, 0.1881], ["H", "1a", 0.5317, 0.8893, 0.787], ["H", "1a", 0.7524, 0.491, 0.9838], ["H", "1a", 0.8017, 0.1622, 0.5841], ["H", "1a", 0.8731, 0.7293, 0.1434], ["H", "1a", 0.9077, 0.5165, 0.4282], ["O", "1a", 0.2741, 0.0409, 0.3534], ["O", "1a", 0.2834, 0.6865, 0.969], ["O", "1a", 0.3633, 0.9842, 0.8222], ["O", "1a", 0.4511, 0.7161, 0.3196], ["O", "1a", 0.7784, 0.7297, 0.7496], ["O", "1a", 0.7872, 0.3087, 0.604], ["O", "1a", 0.8892, 0.9104, 0.5413], ["N", "1a", 0.2748, 0.4552, 0.7414], ["N", "1a", 0.9631, 0.2077, 0.9548]], "relaxed_in": "r²SCAN+rVV10", "starting_structure": "a measured one from the Crystallography Open Database"}, "values": {"refractive_index_at_long_wavelengths": 1.68, "electronic_permittivity": 2.82, "refractive_index_at_589_nm": 1.71, "refractive_index_at_589_nm_by_polarisation": {"at 42° from a": 1.48, "at 18° from b": 1.81, "at 40° from c": 1.82}, "birefringence_at_long_wavelengths": 0.309, "birefringence_at_589_nm": 0.337, "abbe_number": 32, "onset_of_direct_absorption_at_1_per_μm_eV": 4.5, "onset_above_band_gap_eV": 0.16, "onset_of_direct_absorption_at_10_per_μm_eV": 5.08, "direct_absorption_at_589_nm_per_μm": 0, "efficiency_of_an_ideal_solar_cell_0.5_μm_thick_by_direct_absorption_percent": 0.0}, "ground_state": {"method": "r²SCAN+rVV10", "program": "dft", "energy_above_hull_meV_per_atom": 173, "magnetic_order": "none"}, "notes_on_the_results": {"notes": ["Every transition is moved up by 1.20 eV, which makes the least direct gap 4.44 eV, as in HSE06. The band gap in HSE06 is 4.33 eV, and without phonons nothing is absorbed between the two.", "The transition across r²SCAN+rVV10's least direct gap, at the zone-boundary point k = (0, 0.5, 0.5), is weak: its Kane energy 2|p|²/m is 0.06 eV, as a mean over polarisations. The first transition at that point whose mean Kane energy is 1 eV or more lies 1.25 eV higher.", "Some polarisation reaches 1 per μm at 4.45 eV, and at 4.99 eV all of them do, a spread of 0.54 eV. The first polarisation lies at 15° from a and the last at 40° from a, 48° apart.", "Up to 11 eV, the mean ε₂, smoothed by 0.1 eV, has 6 peaks, of which the lowest in energy and the most prominent are 1.8 at 5.3 eV, 3.3 at 6.1 eV, 1.6 at 7.2 eV and 1.8 at 8.0 eV.", "The remaining notes are on the crystal's structure and ground state.", "Its volume ends 6% smaller than in the measured structure from which it began. The calculation leaves out thermal and zero-point expansion."]}, "run_times": {"this_property": ["HSE06 single point with band energies (31 atoms, 24 k-points, bands at 6 k-points): 20 s on 16 vCPUs (AMD EPYC).", "r²SCAN+rVV10 single point with independent-particle optics (31 atoms, 80 k-points, 40-point k-mesh for the optics, 122 bands, k·p interpolation between the k-points): 21 s on 16 vCPUs (AMD EPYC).", "r²SCAN+rVV10 single point with independent-particle optics (31 atoms, 80 k-points, 1 k-point for the optics, 43 empty bands): 24 s on 16 vCPUs (AMD EPYC).", "Together these used 17 vCPU-minutes."]}}